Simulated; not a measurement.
{"formula": "BaPdS2", "space_group": "Cmcm", "property": "point defect", "of": {"defect": "interstitial Ba"}, "method": {"name": "r²SCAN+rVV10 supercell at one k-point, searched from several starting structures in PBEsol, corrected for its size, and set against HSE06's band edges", "program": "VASP 6.6.1, with our DFT code for the band edges and the permittivity, and pydefect 0.10.1 for the correction", "known_error": "This sort of defect wasn't checked systematically, but donors' levels deeper than 0.1 eV were 0.4 eV from measured ones on average, and anion vacancies' 0.6 eV; formation energies were 0.5 eV off for Schottky and Frenkel pairs, nearly all in halides, and a like calculation of neutral oxygen vacancies was 0.8 eV off."}, "notes": ["Charges from +2 to 0 were calculated, in a supercell of 48 atoms whose images lie 10.7 Å apart. There, at one mean-value k-point, away from Γ, VASP relaxed eight defect structures with PBEsol, and then, with r²SCAN+rVV10, the best at each charge that the defect held. A relaxation stops, often at its first step in the second functional, once it is predicted to gain under 4 meV more in the first or 8 meV in the second, and that gain is counted. One that runs out of steps may have up to 50 meV left. The size correction (after Kumagai and Oba) uses a static permittivity of 10 to 27 by axis, from our DFT code's perturbation theory with r²SCAN. That functional gives this crystal a direct gap of only 0.32 eV, so the permittivity is a rough one, from a coarse k-mesh that avoids the points of high symmetry.", "Only its likeliest places were calculated, so a lower one may have been missed. Only the nearest neighbours are listed, so longer bonds may be left out."], "caution": "Some of these results are doubtful; see the notes after them.", "values": {"host_band_gap_eV": 1.19, "stable_charges": [2, 1], "further_charges_may_be_stable": true, "transition_levels": [{"charges": "+2/+1", "above_valence_band_eV": null, "below_conduction_band_eV": null}], "formation_energy_with_fermi_level_at_valence_band_top_eV": {"+2": 1.3, "+1": null}, "formation_energy_with_fermi_level_in_mid_gap_eV": 2.5, "growth_for_these_energies": {"favours_the_defect": "most", "chemical_potentials_from_elements_at_0_K_eV": {"Ba": -4.05}, "in_equilibrium_with": ["the phases into which the crystal would decompose, in its place", "solid BaS from the Materials Project", "solid PdS from the Materials Project", "solid Pd₁₆S₇ from the Materials Project"]}, "opposite_growth": {"chemical_potentials_from_elements_at_0_K_eV": {"Ba": -4.57}, "in_equilibrium_with": ["the phases into which the crystal would decompose, in its place", "solid BaS from the Materials Project", "solid PdS from the Materials Project", "solid BaPd₂S₄ from the Materials Project"], "adds_to_formation_energy_eV": 0.52}, "unpaired_electrons": {"+2": 0, "+1": 1}}, "structure": {"cell": {"a": 6.782, "b": 10.663, "c": 5.6}, "sites": [["Ba", "4c", 0, 0.3496, 0.25], ["Pd", "4a", 0, 0, 0], ["S", "8g", 0.2374, 0.0965, 0.25]], "relaxed_in": "r²SCAN+rVV10", "starting_structure": "a calculated one from the Materials Project"}, "ground_state": {"method": "r²SCAN+rVV10", "program": "our DFT code", "energy_above_hull_meV_per_atom": 15, "magnetic_order": "none"}, "notes_on_the_results": {"notes": ["Aligned by the mean electrostatic potential, HSE06's valence-band top lies 0.67 eV below r²SCAN+rVV10's, and its conduction-band bottom 0.24 eV above r²SCAN+rVV10's, whose gap is 0.28 eV with the supercell's settings. Unless it is said below, a deep level stays put while those edges move, so its depth changes by that edge's shift.", "It isn't known whether the defect can turn negative.", "At a charge of +2, it has 6 S at 2.91 to 3.29 Å and 2 Pd at 2.94 Å. At a charge of +1 the defect has the localised electron. 26% of its orbital is on one Pd, with 17% in all on two more Pd and 14% in all on two S nearby. The first Pd's 4 bonds to S, of 2.35 to 2.44 Å, lengthen by between 0.03 and 0.15 Å.", "These energies put the crystal 15 meV per atom above its competing phases of other formulas, which is within the functional's error, so it is taken as level with them, which narrows the chemical potentials' range or fixes them. From its element at 0 K, whatever else that would form, it costs 4.05 eV less.", "The following capture's numbers are only for information, and aren't settled, since the energy of one of its two charges isn't. At a charge of +1 the defect can capture a hole from the valence-band top, which frees 0.76 eV. The atoms then move, by 2.5 amu^½ Å in mass-weighted distance, and give 0.31 eV to phonons, so the emission peaks at 0.45 eV. Of that relaxation, 0.12 eV is the correction for the cell's size, mostly for the ions' polarisation beyond it. The motion and its forces are only those within the cell. By the forces that set off that motion, the phonons' mean energy is 26 meV, and so the Huang–Rhys factor is 12. That makes the band 0.21 eV wide at half its height in the cold, and 0.31 eV at 300 K. The two states' parabolas cross 0.16 eV up, which is the classical barrier to capture without light. Any error in HSE06's gap passes into these energies.", "These further numbers aren't settled. A state at a charge of 0 isn't counted, since this method can't put a further, loosely held electron on the same footing as the trapped first one. If it is counted, then by r²SCAN+rVV10's own states, at +2, +1 and 0, without the trapped one, (+1/0) lies 0.07 eV inside the conduction band. A carrier in a wide orbital is counted from its band edge there, and moves with it from r²SCAN to HSE06. The energy of so spread an electron depends on the cell. At its one k-point, the perfect crystal's lowest empty level lies 0.29 eV above the conduction-band bottom.", "At a charge of +1 the electron is loosely trapped. In our tests such ones came out up to 1.1 eV deeper than in HSE06, so that charge's energy and levels aren't settled. Whether a charge more negative than +1 is stable isn't known, since that turns on an energy that this method can't give.", "These numbers aren't settled, and are only for information. With the Fermi level at the valence-band top, the formation energy came out at 2.07 eV at a charge of +1 and 3.24 eV or less at 0. A bound isn't a run's energy, but that of the next charge with a weakly bound carrier added. A localised carrier's energy is from an orbital of the distorted cell without it, and moves with its band edge from r²SCAN to HSE06. Counted from the valence-band top, the runs put the level (+2/+1) at 0.76 eV.", "The remaining notes are on the crystal's structure and ground state.", "In r²SCAN+rVV10, a gap as narrow as this crystal's is often half the real one, or less."]}, "run_times": {"this_property": ["Our DFT code, r²SCAN single point, 2 runs (8 atoms): 9 s (48 k-points) and 11 s (192 k-points) on 4 vCPUs (AMD EPYC).", "Our DFT code, r²SCAN single point with band energies, 3 runs (8 atoms): from 6 s (105 k-points, bands at 4 k-points) to 20 s (120 k-points, bands at 108 k-points) on 4 vCPUs (AMD EPYC), summing to 37 s.", "Our DFT code, HSE06 single point with band energies (8 atoms, 105 k-points, bands at 1 k-point): 78 s on 16 vCPUs (AMD EPYC).", "Our DFT code, r²SCAN DFPT permittivity and Born charges with their ground state (8 atoms, 48 k-points): 3.3 min on 4 vCPUs (AMD EPYC).", "Our DFT code, r²SCAN DFPT Γ-point phonons with their ground state (8 atoms, 48 k-points): 5.0 min on 16 vCPUs (AMD EPYC).", "pydefect, finite-size charge corrections, 10 runs: 2 to 3 s each on 4 vCPUs, summing to 23 s.", "Its runs, timed or not, include those on the perfect crystal, and any on an element, but not those behind its hull of competing phases."]}}